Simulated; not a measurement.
{"formula": "RbTlY2S4", "space_group": "P-6m2", "property": "spin–orbit splittings at the band edges", "method": {"name": "r²SCAN with spin–orbit coupling", "program": "dft", "known_error": "In our tests on 11 semiconductors with no atom heavier than tellurium, r²SCAN's split-off energies were typically 5% under the measured ones (in Carrier and Wei, arXiv:cond-mat/0403409), while its gaps are usually too narrow, and its spin splittings have had only one test against measurement (Sakano et al., arXiv:1205.3005)."}, "notes": ["The bands, and so the gap, were made self-consistent with spin–orbit coupling, with no atom moved.", "The remaining notes are on the crystal's structure and ground state.", "The gap in r²SCAN+rVV10 is typically 20 to 30% too narrow, by our tests.", "With spin–orbit coupling a gap in r²SCAN+rVV10 is usually too narrow, so it needn't be nearer the real one than the gap without."], "structure": {"cell": {"a": 4.014, "c": 15.087}, "sites": [["Rb", "1a", 0, 0, 0], ["Tl", "1d", "1/3", "2/3", 0.5], ["Y", "2i", "2/3", "1/3", 0.2535], ["S", "2g", 0, 0, 0.3518], ["S", "2h", "1/3", "2/3", 0.1547]], "relaxed_in": "r²SCAN+rVV10", "starting_structure": "a calculated one from the Open Quantum Materials Database"}, "values": {"r²SCAN_gap_without_the_coupling_eV": 2.33, "r²SCAN_gap_with_the_coupling_eV": 2.08, "valence_top_at": "A", "conduction_bottom_at": "H", "valence_spin_splitting_meV": 0, "valence_spin_splitting_coefficient_α_eV_Å": "under 0.05", "conduction_spin_splitting_meV": 600}, "ground_state": {"method": "r²SCAN+rVV10", "program": "dft", "energy_above_hull_meV_per_atom": 1, "magnetic_order": "none"}, "notes_on_the_results": {"notes": ["Without the coupling, the conduction edge at M has three levels within 251 meV. With it, the second pair of levels there lies 57 meV higher than the first, and the third 257 meV higher. The closest fit to one threefold level has a split-off energy of 173 meV, with the reverse of the coupling's sign in p orbitals. That doesn't count as a value, since the fit misses one of the levels by 67 meV.", "Without the coupling, the valence edge isn't a threefold level that lies clear of the other bands, so it gets no split-off energy.", "Spins at the valence edge: the band's two branches lie within 1 meV of each other. Near A they have no splitting that is linear in k, or one with a coefficient under 0.05 eV Å.", "Spins at the conduction edge: the band's two branches lie 596 meV apart, with their spins along [0 0 1]. The edge is a valley away from the k-points at which time reversal makes them meet, so it has no linear coefficient. Of such points the band comes nearest to the edge at L, 230 meV higher, near which its branches part by 2αk, with α of 0.15 eV Å along [0 1 0], 0.12 along [0 0 1], and next to nothing at right angles to both."]}, "run_times": {"this_property": ["r²SCAN single point, 2 runs (8 atoms): 6 s (243 k-points) and 12 s (72 k-points) on 4 vCPUs (Intel Xeon).", "r²SCAN single point with band energies, 2 runs (8 atoms, 72 k-points): 12 s (bands at 51 k-points) and 24 s (bands at 48 k-points) on 4 vCPUs (Intel Xeon).", "r²SCAN+SOC single point with band energies (8 atoms, 72 k-points, with a search for the band edges over many further k-points): 23 s on 16 vCPUs (Intel Xeon).", "Together these used 9.7 vCPU-minutes."]}}